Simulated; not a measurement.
{"formula": "Ba8SrPt4", "space_group": "C2/m", "property": "plasma frequency and Fermi velocity", "method": {"name": "r²SCAN", "program": "The DFT code and BoltzTraP2 26.3.1", "known_error": "In our tests on 28 metals, its plasma frequencies missed the measured ones by 13% in the median and were mostly too high, most of all in the magnets Fe and FeSn, at 1.7 and 2.6 times the measured."}, "notes": ["BoltzTraP2 interpolated the bands from 792 irreducible k-points. The sums over the Fermi surface are at 300 K, without spin–orbit coupling. The plasma frequency is Drude's, unscreened. All electrons are taken to have one mean free path λ, which isn't calculated. Correlations that make electrons heavier are left out."], "values": {"plasma_frequency_eV": 1.76, "rms_fermi_velocity_1e5_m_per_s": 3.29, "resistivity_times_mean_free_path_1e-16_ohm_m2": 54.2, "lowest_plasma_frequency_eV": 1.44, "highest_plasma_frequency_eV": 2.03, "resistivity_times_mean_free_path_along_best_axis_1e-16_ohm_m2": 40.9, "resistivity_times_mean_free_path_along_worst_axis_1e-16_ohm_m2": 79.0}, "structure": {"cell": {"a": 22.536, "b": 4.604, "c": 15.458, "beta": 131.91}, "sites": [["Ba", "4i", 0.04, 0, 0.7334], ["Ba", "4i", 0.2913, 0, 0.9336], ["Ba", "4i", 0.336, 0, 0.6518], ["Ba", "4i", 0.3585, 0, 0.3994], ["Sr", "2a", 0, 0, 0], ["Pt", "4i", 0.148, 0, 0.4696], ["Pt", "4i", 0.3356, 0, 0.1746]], "relaxed_in": "r²SCAN", "starting_structure": "a calculated one from the Alexandria database"}, "ground_state": {"method": "r²SCAN", "program": "dft", "energy_above_hull_meV_per_atom": 27, "magnetic_order": "none"}, "notes_on_the_results": {"notes": ["The plasma frequency is 2.03 eV at 20° from c, 1.76 along b and 1.44 at 20° from the normal to the bc plane, with a root mean square of 1.76. On their own k-mesh, these sums have 0.50 states per eV and atom at the Fermi level.", "The resistivity times λ is 40.9 × 10⁻¹⁶ Ω m² at 17° from c, 54.9 along b and 79.0 at 17° from the normal to the bc plane, with a harmonic mean of 54.2."]}, "run_times": {"this_property": ["r²SCAN single point with band energies, 7 runs (13 atoms, 81 k-points): from 15 s (bands at 40 k-points) to 72 s (bands at 792 k-points) on 16 vCPUs (AMD EPYC), summing to 5.0 min.", "BoltzTraP2, band interpolation and Boltzmann transport, 4 runs (13 atoms, 8 bands): from 3 s (40 irreducible k-points) to 4 s (792 irreducible k-points) on 4 vCPUs (AMD EPYC), summing to 13 s.", "Together these used 82 vCPU-minutes."]}}